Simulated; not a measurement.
{"formula": "Ni2Co3O8", "space_group": "P-1", "property": "lattice thermal conductivity", "of": {"temperature_K": 300}, "method": {"name": "the phonons' Boltzmann equation with three-phonon, four-phonon and isotope scattering but none by electrons or spins, and wave-like tunnelling between branches, on forces from r²SCAN+U", "program": "The DFT code, phono3py 4.13 and FourPhonon 1.3, with our own scripts for the force constants", "known_error": "Our test against measurement left out runs that failed such a check."}, "notes": ["The crystal is taken as perfectly ordered, and any mixing of its elements on one kind of site, as in a solid solution, would usually lower the conductivity, and greatly if their masses differ widely.", "An element's sites are numbered in the order in which the structure lists them.", "The supercells' electrons are smeared by 0.2 eV, which weakens any anomaly that comes from the Fermi surface.", "Wavevectors q are in the reciprocal axes of the conventional cell.", "The remaining notes are on the crystal's structure and ground state.", "The crystal's structure is within 0.1 Å of space group C2/m.", "r²SCAN+U can choose the wrong magnetic order, or give one to a crystal that really has none.", "With a U, an order of the d orbitals can distort a crystal far more than it really does."], "caution": "Some of these results are doubtful; see the notes after them.", "structure": {"cell": {"a": 4.807, "b": 5.372, "c": 5.382, "alpha": 62.53, "beta": 83.25, "gamma": 83.83}, "sites": [["Ni", "2i", 0.056, 0.2866, 0.2836], ["Co", "1a", 0, 0, 0], ["Co", "2i", 0.4982, 0.7467, 0.2505], ["O", "2i", 0.1521, 0.3514, 0.8912], ["O", "2i", 0.1519, 0.8923, 0.3499], ["O", "2i", 0.3586, 0.8986, 0.8932], ["O", "2i", 0.3665, 0.4053, 0.3929]], "relaxed_in": "r²SCAN+U (U = 2.4 eV on Ni and 2.3 eV on Co)", "starting_structure": "a calculated one from the Alexandria database"}, "values": {"conductivity_W_per_m_K": null}, "ground_state": {"method": "r²SCAN+U", "program": "dft", "energy_above_hull_meV_per_atom": 99, "magnetic_order": "antiferromagnetic", "kind_of_order_is_decided_in_this_method": false}, "notes_on_the_results": {"notes": ["The conductivity isn't settled, since the fitted force constants miss the cubic forces by 31.7%, where the limit is 25%. That is a failure of the fit, which in a magnet or a metal can come of the electrons changing their state as the atoms move.", "The solution itself came to 29.2 W/(m K), as a mean over directions. That and the figures below may be far off, and count as no values. The force constants were fitted to the forces in 64 randomly displaced supercells, without the long-range forces of Born charges, which need a gap.", "By direction, the solution came to 31.5 W/(m K) along a, 22.6 along b and 22.6 along c, and its principal values are 16.4, 32.9 and 38.3. The lowest lies 32° from b.", "The forces are those of the antiferromagnetic state that was calculated, at 0 K. Heat that the spins carry is left out, and so is their scattering of phonons. That scattering would lower the lattice's part, above all where the spins are disordered. In r²SCAN+U the crystal has no gap, or one of under 0.1 eV. Heat that electrons carry, which is most of a good metal's, is left out, and so is their scattering of phonons. In our test, InAs, InSb and black phosphorus, whose calculated gaps are under 0.1 eV, came within 13% of their measured conductivities. Cu, TiC and θ-TaN came within 15% of the lattice's part in published calculations that have that scattering, but W was 4 times as high. Al was about 2 to 3.5 times as high as published even without it. TiN, HfN, TaC and NbC, which were checked for their high values, were 4 to 9 times as high as published lattice parts.", "The heat capacity is 3.10 MJ/(m³ K). In displacements as large as classical thermal motion's, the cubic forces are 15% of the harmonic ones. The strongest bonds set that figure, which says little of a loosely held atom. Over all the modes, most of which carry little heat, the phonons' widths are on average 0.6% of their frequencies. Four-phonon collisions make 3% of the scattering of those that carry the heat.", "Half of the heat is carried by phonons below 102 cm⁻¹, and nine tenths below 227, in a spectrum that reaches 689. Half is carried by free paths of over 81 nm, in modes that hold 1.3% of the heat capacity. Half is carried by phonons that are faster than 3.9 km/s, and half by those that live longer than 19 ps. These medians follow whichever modes still carry the heat, so more scattering can raise them. Those figures are of the mean over directions. In the worst one, half of the heat is carried by modes that hold 0.67% of the heat capacity, and the carriers' velocities have a median component that way of 2.4 km/s, and their lifetimes a median of 21 ps. In the best, those are 0.92%, 3.2 km/s and 17 ps.", "By frequency, in steps of 50 cm⁻¹ from zero, the shares of the heat are 13, 36, 28, 11, 5 and 4%, with 4% above 300. By branch, counted from the lowest at each wavevector, the first 6 carry 22, 28, 32, 3, 2 and 2%, and the other 33 together 11%.", "These are the 8 modes with the largest shares of the heat on this mesh of 567 wavevectors, each with its number of equivalent wavevectors, its frequency, speed and lifetime, and their joint share: branch 3 at q = (1/9, 0, 0), ×2, 59 cm⁻¹, 7.4 km/s, 82 ps, 3.2%; branch 3 at q = (0, 1/9, 0), ×2, 59 cm⁻¹, 7.9 km/s, 61 ps, 2.6%; branch 3 at q = (0, 0, 1/7), ×2, 77 cm⁻¹, 7.8 km/s, 41 ps, 2.0%; branch 3 at q = (1/9, 0, 1/7), ×2, 89 cm⁻¹, 7.3 km/s, 42 ps, 1.5%; branch 2 at q = (1/9, 0, 0), ×2, 35 cm⁻¹, 4.5 km/s, 100 ps, 1.5%; branch 2 at q = (0, 1/9, 0), ×2, 33 cm⁻¹, 4.3 km/s, 120 ps, 1.4%; branch 3 at q = (0, 1/9, 1/7), ×2, 61 cm⁻¹, 6.6 km/s, 36 ps, 1.3%; branch 3 at q = (1/9, 1/9, 0), ×2, 77 cm⁻¹, 7.4 km/s, 36 ps, 1.3%. The modes nearest Γ also stand for the longer waves that the mesh misses, so their shares, and those of the lowest frequencies, depend on the mesh.", "It would be 3% higher without four-phonon scattering, 2% higher with one isotope of each element, and the same by relaxation times, which treat every collision as resisting the flow. Tunnelling between modes gives 1% of it, or 0.26 W/(m K), which is left out of the shares of the heat above. Our own correction for the longest sound waves, which phono3py's mesh samples poorly, gives 13% of the conductivity. In grains of 100 nm, whose walls scatter every phonon, it is 15.5 W/(m K), or 53% as much. Of the heat in those grains, tunnelling aside, half is carried below 130 cm⁻¹ and nine tenths below 278, and the lowest three branches carry 68%. With tunnelling, the conductivity within such a grain is 16.7 W/(m K) along a, 12.0 along b and 11.8 along c.", "By the fitted force constants, the lowest optical mode at Γ is 185 cm⁻¹, with 50% of its kinetic energy on Ni, 29% on Co (16% on Co1 and 14% on Co2) and 21% on O (11% on O3); and the lowest mode of the waves that double the cell, at q = (0, 1/2, 1/2), is 73 cm⁻¹, moving the atoms mostly along a, with 48% of its kinetic energy on Co (34% on Co2 and 14% on Co1), 29% on O (12% on O3) and 23% on Ni. A mode can be low because its atoms are heavy, so these shares needn't show which atom is held most loosely.", "A separate calculation of its harmonic spectrum, by frozen waves, found no imaginary mode at its own wavevectors.", "The remaining notes are on the crystal's structure and ground state.", "The crystal's relaxation began in space group C2/m with 13 atoms in the primitive cell, and didn't keep that symmetry.", "The magnetic order is undecided, since the lowest states are too close to rank with confidence.", "The crystal comes out as a metal with its U, which suits insulators: a U favours moments, and an order of charges or orbitals that would open a gap can be missed."]}, "run_times": {"this_property": ["Drawing of randomly displaced supercells: 4 s on 4 vCPUs (AMD EPYC).", "r²SCAN+U single point, 73 runs (spin-polarised): from 3.1 min (78 atoms, 30 k-points) to 38 min (130 atoms, 24 k-points) on 16 vCPUs, summing to 16 h.", "r²SCAN+U single point (130 atoms, 4×4×4 k-mesh, spin-polarised): 43 min on 32 vCPUs (AMD EPYC).", "phono3py and FourPhonon, phonon Boltzmann transport with three-phonon scattering and randomly sampled four-phonon processes, after a fit of force constants to given forces (13 atoms, 567 three-phonon q-points): 17 min on 16 vCPUs (AMD EPYC).", "Together these used 290 vCPU-hours."]}}